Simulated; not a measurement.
{"title": "CH₃F breaking its C–F bond, on bare Cu(110)", "sort": "an etchant's dissociation", "process": "chemical etching, by neutral molecules or atoms in a vacuum, with no ions, light or solvent", "equation": "the surface + CH₃F(g) → CH₃ (on 2 Cu) + F (on 2 Cu)", "notation": "A star marks an atom that is bound to the rest of the solid, a dot a dangling bond, and (g) one molecule or atom in the gas.", "surface": "bare Cu(110).", "molecules": ["CH₃F, fluoromethane"], "series": [{"series": "A molecule breaks one of its bonds on a bare surface (the surface: bare Cu(110))", "what_changes": "the etchant", "here": "CH₃F"}, {"series": "A molecule breaks one of its bonds on a bare surface (the etchant: CH₃F)", "what_changes": "the surface and its site", "here": "bare Cu(110)"}], "method": {"slab": "The slab was cut from the bulk crystal, with 6 atomic layers. The lowest 2 are held at the bulk's places. For this record DFT relaxed all but the 24 held atoms of the slab's 72 (Cu₇₂), in a periodic cell of 10.07 by 10.68 Å at 90° (1.08 nm²) that is 22.5 Å high.", "dft": "Plane-wave PAW DFT, with a cutoff of 570 eV (around which the plane waves fade out), a 4×4 mesh of k-points shifted from Γ by 0.5 and 0.5 of a step, Gaussian smearing of 0.2 eV and a dipole correction. Each gas is one molecule in a box, at the same cutoff. Structures were converged on r²SCAN+rVV10's own forces, to 0.03 eV/Å unless a doubt says otherwise, by our optimiser, in which a learned potential only chooses the next point. Each energy is then a single point with a search for lower electronic states, magnetic ones included. The values in rev-vdW-DF2 and RPBE are such single points on r²SCAN+rVV10's structures, and not those methods' own minima or saddles. RPBE has no dispersion term, so can put a state that dispersion binds, as it does a large adsorbed molecule, far too high.", "search": "Paths were searched with the potential PET-MAD (PET-MAD-S 1.6, learned from r²SCAN without spin), with D3(BJ) added. From 8 choices of reacting atoms it relaxed 108 poses with the bonds half made, tried to climb from 17 of them to saddles, and drove the bonds from 10 other starts, and found 25 paths, repeats included. The choices were of these sorts: with only F drawn to Cu; with F drawn to Cu and C to Cu. 7 of the lowest paths were then tried in DFT. The record gives one that runs downhill from the gas if there is one, and otherwise the lowest, preferring those without side reactions. Each saddle has a negative curvature in DFT, and was followed down on both sides. A lower path, or another reaction altogether, may exist. Any barrier between the gas and the path's start wasn't searched for in DFT. Beside those counts, a second search from 40 new starts, with another learned potential, offered DFT two further paths. The lowest product was sought from poses of the whole gas, and then by 349 relaxations in another learned potential, with the fragments set down at random sites or as in like cases' products. DFT relaxed 4 of the forms that those searches gave. The times that are listed leave out those searches' runs on the potentials.", "zero_point_terms": "They are harmonic, from the vibrations of 6 atoms at and around the reacting bonds, with all the others held.", "warnings": "The optimiser's points go through the program's interface for dynamics, which can warn of a trajectory's energy whenever the search jumps to an unrelated structure. A real change of electronic state at a given structure shows against its single point, and is then listed as a doubt."}, "known_errors": ["This sort of step hasn't been checked against measurements. Where 17 saddles from the same search were set against experiments, mostly for small molecules on silicon and metals, r²SCAN+rVV10's energy from the gas was off by 0.38 eV on average (70% of their mean size), and too low in 16. In a related check of 14 measured bonds of H, O, Cl and I atoms to metals, r²SCAN+rVV10 overbound by a mean 12% (28% in the four with a halogen), where RPBE erred by 5%.", "In a random 44 steps with a whole barrier, a harder search from another seed moved that by a mean 0.04 eV (3%), and lowered no highest saddle by over 0.05 eV, but in two it found only a barrier 0.3 or 0.5 eV (5 or 48%) higher. Of eight with a partial or stray path, it lowered one by 1.05 eV (75% of those barriers' mean). Of 11 with no barrier, it gave a saddle in one. ", "Energies are electronic ones, extrapolated to no smearing, with no zero-point, thermal or entropy terms and no spin–orbit coupling. They hold for this slab and coverage, and the slab's size wasn't varied for this case."], "doubts": ["Some of these results are doubtful; see the notes after them."], "reacting_bonds": {"mechanism_searched": "One C–F bond parts. The halves were drawn towards open atoms of the surface, but are free to end anywhere, or to part further.", "site_and_mechanism": "with only F drawn to Cu", "bonds_to_break": ["F77–C73"], "pairs_that_the_search_drew_together": ["Cu61–F77"]}, "outcome": "One saddle was found on the path. The lowest product found with no other bond of the gas parted is another form of CH₃ (on 2 Cu) + F (on 2 Cu).", "values": [{"quantity": "barrier", "definition": "The energy of the saddle less that of the path's start.", "eV": {"r²SCAN+rVV10": 1.13, "rev-vdW-DF2": 1.23, "RPBE": 1.33}, "agreement": "The slab's 2 methods with dispersion span 0.10 eV, or 9% of r²SCAN+rVV10's value.", "zero_point_term_to_add_eV": {"r²SCAN+rVV10": -0.14}}, {"quantity": "saddle's energy from the gas"}, {"quantity": "reverse barrier", "definition": "The energy of the saddle less that of the path's end.", "eV": {"r²SCAN+rVV10": 2.13, "rev-vdW-DF2": 1.9, "RPBE": 1.8}, "agreement": "The slab's 2 methods with dispersion span 0.23 eV, or 11% of r²SCAN+rVV10's value.", "zero_point_term_to_add_eV": {"r²SCAN+rVV10": -0.03}}, {"quantity": "largest rise", "definition": "Each method's own largest rise from one state to a later one, between the reactants and the products, among the states that it calculated. In r²SCAN+rVV10 it's from the path's start to the saddle.", "eV": {"r²SCAN+rVV10": 1.13, "rev-vdW-DF2": 1.23, "RPBE": 1.5}, "agreement": "The slab's 2 methods with dispersion span 0.10 eV, or 9% of r²SCAN+rVV10's value.", "zero_point_term_to_add_eV": {"r²SCAN+rVV10": -0.14}}, {"quantity": "adsorption energy", "definition": "The energy of the path's start less that of the reactants apart. It's negative where the gas binds, before it reacts. Only places near the reacting sites were searched.", "eV": {"r²SCAN+rVV10": -0.35, "rev-vdW-DF2": -0.2, "RPBE": 0.17}, "agreement": "The slab's 2 methods with dispersion agree on the sign, and span 0.15 eV, or 43% of r²SCAN+rVV10's value. RPBE, without dispersion, has the opposite sign to r²SCAN+rVV10.", "zero_point_term_to_add_eV": {"r²SCAN+rVV10": 0.03}}, {"quantity": "reaction energy", "definition": "The energy of the path's end less that of the reactants apart. It's negative where the step releases energy. The product is the minimum in which this path ends, and may not be the lowest.", "eV": {"r²SCAN+rVV10": -1.35, "rev-vdW-DF2": -0.87, "RPBE": -0.3}, "agreement": "The slab's 2 methods with dispersion agree on the sign, and span 0.48 eV, or 36% of r²SCAN+rVV10's value. RPBE, without dispersion, has the same sign as r²SCAN+rVV10.", "zero_point_term_to_add_eV": {"r²SCAN+rVV10": -0.08}}, {"quantity": "reaction energy to the lowest product found", "definition": "The energy of the same bond's splitting, to the lowest product of a separate search over sites and conformers, which a learned potential proposed and DFT relaxed. No path to that product was calculated. This case's series take this value. In it C73 is bonded to H75, H74, H76, Cu72 and Cu63; F77 is bonded to Cu70 and Cu61.", "eV": {"r²SCAN+rVV10": -1.59, "rev-vdW-DF2": -1.11, "RPBE": -0.55}, "agreement": "The slab's 2 methods with dispersion agree on the sign, and span 0.48 eV, or 30% of r²SCAN+rVV10's value. RPBE, without dispersion, has the same sign as r²SCAN+rVV10."}], "states": {"about": "All of these are r²SCAN+rVV10's, unless a key names another method. An atom's number is its place in the cell, and a bonded neighbour is any atom within about 1.3 times the sum of the covalent radii, which at a saddle can be a mere contact. Energies count from the surface before the step, with any arriving gas far away. An imaginary wavenumber is from DFT's curvature along a direction that the optimiser's model gave, so its size is a lower limit. Stiff vibrations are the harmonic ones above 1300 cm⁻¹, of the atoms around the reacting bonds alone. Atoms' moments are Hirshfeld's. Where a molecule has no bound empty level, its LUMO is a state of its box. A d band's centre is taken from 10 eV below the Fermi level to 5 eV above. The dipole is the whole cell's, and is positive where its positive end is on top.", "in_order": [{"state": "the surface before the step", "is": "a minimum", "bonded_neighbours_Å": {"Cu61": "Cu41 2.45, Cu49 2.46, Cu50 2.46, Cu52 2.46, Cu53 2.46, Cu70 2.52, Cu64 2.52"}, "bader_charges_e": {"Cu61": -0.01}, "work_function_eV": 4.54, "d_band_centres_from_the_fermi_level_eV": {"Cu61": -2.46}, "dipole_e_Å": -0.02}, {"state": "the arriving gas", "is": "a molecule of CH₃F", "lengths_Å": {"F77–C73": 1.39}, "stiff_vibrations_per_cm": [1481, 1491, 1491, 3025, 3110, 3112], "bonded_neighbours_Å": {"C73": "H75 1.09, H76 1.09, H74 1.09, F77 1.39", "F77": "C73 1.39"}, "bader_charges_e": {"C73": 0.62, "F77": -0.67}, "homo_lumo_gap_eV": {"r²SCAN+rVV10": 8.36}}, {"state": "the path's start", "is": "a minimum", "energy_eV": -0.35, "lengths_Å": {"F77–C73": 1.41, "Cu61–F77": 3.35}, "stiff_vibrations_per_cm": [1465, 1478, 1479, 3030, 3123, 3143], "bonded_neighbours_Å": {"Cu61": "Cu41 2.44, Cu50 2.45, Cu49 2.45, Cu53 2.46, Cu52 2.46, Cu70 2.50, Cu64 2.54", "C73": "H74 1.09, H76 1.09, H75 1.09, F77 1.41", "F77": "C73 1.41"}, "bader_charges_e": {"Cu61": 0.0, "C73": 0.54, "F77": -0.69, "sum over the atoms from the gas": -0.03}, "work_function_eV": 3.96, "dipole_e_Å": 0.32}, {"state": "the saddle", "is": "a saddle", "lengths_Å": {"F77–C73": 2.01, "Cu61–F77": 1.97}, "imaginary_wavenumber_per_cm": 423, "stiff_vibrations_per_cm": [1396, 1417, 3095, 3260, 3288], "bonded_neighbours_Å": {"Cu61": "F77 1.97, Cu50 2.47, Cu49 2.47, Cu41 2.49, Cu70 2.49, Cu53 2.51, Cu52 2.51, Cu64 2.60", "C73": "H74 1.08, H76 1.08, H75 1.08", "F77": "Cu61 1.97, Cu64 2.10"}, "bader_charges_e": {"Cu61": 0.25, "C73": 0.0, "F77": -0.69, "sum over the atoms from the gas": -0.52}, "moments_muB": {"cell": 0.6, "Cu61": -0.01, "C73": 0.46, "F77": 0.06}, "work_function_eV": 4.43, "dipole_e_Å": 0.03, "other_bonds_since_the_reactants": "Cu64–F77 formed"}, {"state": "the path's end", "is": "a minimum", "energy_eV": -1.35, "lengths_Å": {"F77–C73": 2.92, "Cu61–F77": 1.89}, "stiff_vibrations_per_cm": [1388, 1424, 2892, 3058, 3120], "bonded_neighbours_Å": {"Cu61": "F77 1.89, Cu41 2.47, Cu50 2.47, Cu49 2.48, Cu70 2.50, Cu53 2.51, Cu52 2.51, Cu64 2.65", "C73": "H74 1.09, H76 1.09, H75 1.11, Cu67 2.04, Cu64 2.11", "F77": "Cu61 1.89, Cu64 2.01"}, "bader_charges_e": {"Cu61": 0.28, "C73": -0.36, "F77": -0.72, "sum over the atoms from the gas": -1.01}, "work_function_eV": 4.71, "dipole_e_Å": -0.16, "other_bonds_since_the_reactants": "Cu64–C73, Cu64–F77 and Cu67–C73 formed"}]}, "structures": {"about": "Positions in Å of the reacting groups and the atoms that hold them, with the vacuum along +z. The minima and saddles are r²SCAN+rVV10's. The slab is periodic in its plane, so two bonded atoms may be printed a cell apart.", "the path's start": "Cu41 7.55 0.00 9.76; Cu49 6.29 -1.79 11.08; Cu50 6.29 1.79 11.08; Cu52 8.81 -1.78 11.08; Cu53 8.81 1.78 11.08; Cu61 7.53 0.00 12.20; Cu64 10.07 0.00 12.25; Cu67 12.61 0.00 12.19; Cu70 5.04 0.00 12.21; C73 11.17 -0.06 15.24; H74 10.89 -0.07 16.30; H75 11.76 0.82 14.99; H76 11.71 -0.97 14.97; F77 9.98 -0.02 14.49", "the saddle": "Cu41 7.55 0.00 9.79; Cu49 6.30 -1.78 11.08; Cu50 6.30 1.78 11.08; Cu52 8.81 -1.77 11.06; Cu53 8.81 1.78 11.06; Cu61 7.52 0.00 12.28; Cu64 10.12 0.00 12.32; Cu67 12.61 0.00 12.19; Cu70 5.02 0.00 12.21; C73 10.40 -0.02 14.92; H74 9.71 0.00 15.75; H75 10.91 0.90 14.67; H76 10.87 -0.96 14.66; F77 8.69 0.02 13.86", "the path's end": "Cu41 7.55 0.00 9.79; Cu49 6.30 -1.78 11.05; Cu50 6.30 1.78 11.06; Cu52 8.82 -1.77 11.05; Cu53 8.82 1.77 11.05; Cu61 7.52 0.00 12.26; Cu64 10.17 0.01 12.46; Cu67 12.57 0.00 12.28; Cu70 5.02 0.00 12.17; C73 11.55 0.04 14.05; H74 11.14 0.96 14.47; H75 12.63 0.02 14.31; H76 11.10 -0.84 14.51; F77 8.65 -0.01 13.77"}, "notes_on_the_results": {"doubts": ["The single point of the saddle, whose energy is the one used, lies 0.15 eV below the run that made its structure, so the two are probably in different electronic states."]}, "run_times": ["search for the step's paths with the learned potential PET-MAD and D3(BJ) (77 atoms): 905 s on 16 vCPUs (AMD EPYC).", "starts for a second search with the learned potential PET-MAD and D3(BJ) (77 atoms): 218 s on 8 vCPUs (Intel Xeon).", "searches for saddles and their ends with a learned potential, and not DFT (77 atoms): 40 s on one shared H100.", "single points on a second search's paths with the learned potential PET-MAD and D3(BJ) (77 atoms): 52 s on 4 vCPUs (AMD EPYC).", "r²SCAN+rVV10 relaxation, with the learned potential PET-MAD choosing the steps, 7 runs (72 to 77 atoms): 135 to 810 s each on 16 vCPUs (AMD EPYC, AMD EPYC 9755, Intel Xeon, Intel Xeon 6975P-C, Intel Xeon Platinum 8488C).", "r²SCAN+rVV10 single point, with a search for lower electronic states, 10 runs (72 to 77 atoms): 779 to 2,202 s each on 16 vCPUs (AMD EPYC, AMD EPYC 9755, Intel Xeon).", "r²SCAN+rVV10 relaxation of a molecule in the DFT code, with the learned potential PET-MAD choosing the steps (5 atoms): 12 s on 8 vCPUs (AMD EPYC).", "r²SCAN+rVV10 single point of a molecule in the DFT code, with a search for lower electronic states (5 atoms): 22 s on 8 vCPUs (AMD EPYC).", "r²SCAN+rVV10 search for saddles and their ends in the DFT code, with the learned potential PET-MAD choosing the steps (77 atoms): 21,276 s on 16 vCPUs (Intel Xeon).", "r²SCAN+rVV10 search for saddles and their ends in the DFT code, with the learned potential PET-MAD choosing the steps (77 atoms): 54,089 s on 32 vCPUs (Intel Xeon).", "rev-vdW-DF2 single point, with a search for lower electronic states, 2 runs (72 to 77 atoms): 394 to 926 s each on 16 vCPUs (AMD EPYC, AMD EPYC 9755).", "RPBE single point, with a search for lower electronic states, 2 runs (72 to 77 atoms): 418 to 871 s each on 16 vCPUs (AMD EPYC 9755, Intel Xeon).", "rev-vdW-DF2 single point of a molecule in the DFT code, with a search for lower electronic states (5 atoms): 15 s on 8 vCPUs (AMD EPYC).", "RPBE single point of a molecule in the DFT code, with a search for lower electronic states (5 atoms): 9 s on 8 vCPUs (AMD EPYC).", "rev-vdW-DF2 single points on 3 structures in the DFT code, with a search for lower electronic states (77 atoms): 1,015 s on 32 vCPUs (Intel Xeon).", "RPBE single points on 3 structures in the DFT code, with a search for lower electronic states (77 atoms): 721 s on 32 vCPUs (AMD EPYC).", "r²SCAN+rVV10 force constants by finite differences in the DFT code, 4 runs (72 to 77 atoms): 261 to 5,872 s each on 16 vCPUs (AMD EPYC, Intel Xeon).", "r²SCAN+rVV10 force constants by finite differences in the DFT code (5 atoms): 70 s on 8 vCPUs (AMD EPYC)."]}